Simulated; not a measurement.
{"formula": "Mn3Cr3V2O16", "space_group": "P1", "property": "magnetic ordering temperature, exchange couplings and magnons", "method": {"name": "r²SCAN+U (U = 1.7 eV on Mn, 1 eV on Cr and 1 eV on V) fit to collinear orders' energies, with a classical Monte Carlo", "program": "The DFT code and UppASD 6.0.2", "known_error": "On oxides and fluorides with a U it was mostly too low, and came within a quarter of the measured ordering temperature for 7 of 9 in our first test but only 1 of 11 in a second, where it gave 0.1 to 2 times the measured one, and it was far too high for a ferromagnetic iodide."}, "notes": ["The couplings are from the energies of collinear orders, with the relaxed crystal held. 22 runs were made, in cells of up to 48 atoms. The k-meshes have 40 to 75 points.", "The Curie–Weiss temperature is much rougher than an ordering temperature, and can have the wrong sign where couplings compete.", "A coupling's neighbours are the number of such pairs that an atom of its first site has, on average.", "With a U the couplings and magnons may still be too strong. Classical spins order too low, which can hide that in the temperature.", "An element's sites are numbered as they come in the structure.", "The remaining notes are on the crystal's structure and ground state.", "In our tests on oxides, the gap in r²SCAN with a U missed measured ones by 0.5 eV on average, and was about as often too wide as too narrow.", "r²SCAN+U can choose the wrong magnetic order, or give one to a crystal that really has none."], "caution": "Some of these results are doubtful; see the notes after them.", "structure": {"cell": {"a": 5.753, "b": 5.76, "c": 8.729, "alpha": 89.15, "beta": 89.69, "gamma": 60.43}, "sites": [["Mn", "1a", 0, 0, 0], ["Mn", "1a", 0.1724, 0.1834, 0.5055], ["Mn", "1a", 0.6616, 0.1825, 0.5049], ["Cr", "1a", 0.0135, 0.505, 0.0155], ["Cr", "1a", 0.4909, 0.5141, 0.9985], ["Cr", "1a", 0.6622, 0.6924, 0.5028], ["V", "1a", 0.1661, 0.6904, 0.2945], ["V", "1a", 0.5014, 0.0072, 0.7931], ["O", "1a", 0.0049, 0.0076, 0.3866], ["O", "1a", 0.0087, 0.5279, 0.3871], ["O", "1a", 0.1493, 0.6821, 0.8907], ["O", "1a", 0.1859, 0.1667, 0.888], ["O", "1a", 0.3003, 0.8273, 0.1258], ["O", "1a", 0.3029, 0.3942, 0.1348], ["O", "1a", 0.3478, 0.8825, 0.6303], ["O", "1a", 0.3535, 0.3101, 0.6263], ["O", "1a", 0.4815, 0.5282, 0.3841], ["O", "1a", 0.4916, 0.033, 0.3923], ["O", "1a", 0.6579, 0.1695, 0.8855], ["O", "1a", 0.6581, 0.6973, 0.8836], ["O", "1a", 0.7834, 0.8832, 0.6294], ["O", "1a", 0.8358, 0.3433, 0.6035], ["O", "1a", 0.8378, 0.34, 0.0945], ["O", "1a", 0.8757, 0.8253, 0.1307]], "relaxed_in": "r²SCAN+U (U = 1.7 eV on Mn, 1 eV on Cr and 1 eV on V)", "starting_structure": "a calculated one from the Alexandria database"}, "values": {"curie_temperature_K": 97, "mean_field_temperature_K": 224, "curie_weiss_temperature_K": 213, "model_keeps_the_order": true, "magnon_bandwidth_meV": null, "mean_spins_with_what_they_induce_μB": {"Mn1": 3.0, "Mn2": 3.0, "Mn3": 3.0, "Cr1": 2.0, "Cr2": 3.0, "Cr3": 3.0}, "chief_couplings": [{"pair": "Cr1–Cr2", "distance_Å": 2.78, "neighbours": 1, "J_meV": -12.5}, {"pair": "Cr1–Cr2", "distance_Å": 2.99, "neighbours": 1, "J_meV": 23.8}, {"pair": "Mn2–Mn3", "distance_Å": 2.81, "neighbours": 1, "J_meV": 13.0}, {"pair": "Mn2–Mn3", "distance_Å": 2.94, "neighbours": 1, "J_meV": 9.8}, {"pair": "Mn1–Cr1", "distance_Å": 2.81, "neighbours": 1, "J_meV": 16.9}, {"pair": "Mn1–Cr1", "distance_Å": 2.95, "neighbours": 1, "J_meV": 25.3}, {"pair": "Mn3–Cr3", "distance_Å": 2.82, "neighbours": 1, "J_meV": 19.4}, {"pair": "Mn3–Cr3", "distance_Å": 2.94, "neighbours": 1, "J_meV": 7.4}, {"pair": "Mn1–Cr2", "distance_Å": 2.83, "neighbours": 1, "J_meV": 16.7}, {"pair": "Mn1–Cr2", "distance_Å": 2.96, "neighbours": 1, "J_meV": 12.1}, {"pair": "Mn2–Cr3", "distance_Å": 2.84, "neighbours": 1, "J_meV": 17.0}, {"pair": "Mn2–Cr3", "distance_Å": 2.95, "neighbours": 1, "J_meV": 12.0}, {"pair": "Cr1–Cr3", "distance_Å": 4.61, "neighbours": 1, "J_meV": 5.1}, {"pair": "Mn3–Cr2", "distance_Å": 4.64, "neighbours": 1, "J_meV": 3.4}]}, "ground_state": {"method": "r²SCAN+U", "program": "dft", "energy_above_hull_meV_per_atom": 99, "magnetic_order": "ferromagnetic"}, "notes_on_the_results": {"notes": ["They are fitted to E = −Σ J e·e over pairs of unit vectors, so a positive J favours parallel spins. There are 16 couplings, out to 4.6 Å, which take in those of longer bonds. Of the couplings, 2 are too small to tell from none, and taken as none. The fit has no separate term for 2 bonds within that reach, the shortest at 4.64 Å, so their couplings are either missing or taken in by others. The fit misses the energies by 0.33 meV per spin, where those energies span 44 meV per spin.", "All of one atom's couplings add up to: Mn1 +70.9, Mn2 +51.8, Mn3 +52.9, Cr1 +58.5, Cr2 +43.4, Cr3 +60.9 meV.", "This order isn't quite stable in the model, but cooling it in UppASD finds nothing that is lower by a thousandth of its energy.", "Since this order isn't stable in the model, it has no magnons.", "With the same couplings, quantum spins that all had one S would have mean-field and Curie–Weiss temperatures (S + 1)/S times as large as these classical ones. But the model's moments differ in size, and if the real spins do too, no such factor holds."]}, "run_times": {"this_property": ["r²SCAN+U single point, 22 runs (spin-polarised): from 27 s (24 atoms, 75 k-points) to 1.8 min (48 atoms, 40 k-points) on 16 vCPUs, summing to 19 min.", "UppASD, classical Heisenberg Monte Carlo temperature scan with the model's ground state (6 spins and 14 couplings per cell, supercells of some thousands of spins): 24 s on 16 vCPUs (AMD EPYC).", "Together these used 5.3 vCPU-hours."]}}